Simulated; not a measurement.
{"formula": "Ni14IrPt", "space_group": "Amm2", "property": "Mössbauer parameters", "of": {"nucleus": "193Ir"}, "method": {"name": "r²SCAN", "program": "dft", "known_error": "These runs use the DFT code's usual PAW data, as the ground state did."}, "notes": ["The hyperfine field rests on the calculated magnetic order, leaves out its orbital and dipolar parts, which can be as large, and isn't given as a value. It has hardly been tested at this nucleus, and may be several times off.", "Spin–orbit coupling is left out, which can move the gradients at and beside Ir and Pt. In our tests it moved some heavy elements' by next to nothing, and Bi's in Bi₂Se₃ by over half.", "The gradients are those of the magnetic state, whose order, uneven filling of the orbitals or slight distortion can give a site a gradient or an asymmetry that the structure's symmetry forbids.", "The remaining notes are on the crystal's structure and ground state.", "r²SCAN can give a metal moments that are too large, or that the real one lacks, and can choose the wrong order."], "structure": {"cell": {"a": 8.174, "b": 5.098, "c": 8.643}, "sites": [["Ni", "2a", 0, 0, -0.0004], ["Ni", "2a", 0, 0, 0.5], ["Ni", "4c", 0.2427, 0, 0.1663], ["Ni", "4c", 0.2453, 0, 0.6674], ["Ni", "4d", 0, 0.2492, 0.75], ["Ni", "4e", 0.5, 0.2494, 0.5874], ["Ni", "8f", 0.242, 0.2477, 0.9199], ["Ir", "2b", 0.5, 0, 0.8387], ["Pt", "2b", 0.5, 0, 0.3384]], "relaxed_in": "r²SCAN", "starting_structure": "a calculated one from the Alexandria database"}, "values": {"sites": {"Ir": {"isomer_shift_mm_per_s": 0.99, "quadrupole_splitting_mm_per_s": -0.81, "Vzz_1e21_V_per_m2": -4.75, "asymmetry": 0.8, "Vzz_axis": "along b (towards a neighbouring Pt)", "contact_hyperfine_field_T": null}}}, "ground_state": {"method": "r²SCAN", "program": "dft", "energy_above_hull_meV_per_atom": 43, "magnetic_order": "ferromagnetic"}, "notes_on_the_results": {"notes": ["The parameters are for atoms at rest. Velocities are for the γ ray of 73 keV. The splitting has the sign of eQVzz, for the ground level's tabulated quadrupole moment Q of +751 mb (Stone, IAEA, INDC(NDS)-0833, 2021).", "At Ir, a coarser mesh of k-points changes the quadrupole splitting by 0.09 mm/s.", "At Ir the calculation gives a contact hyperfine field of −43.6 T, counted as positive along the crystal's net spin moment.", "By Löwdin's projections in the DFT code, Ir's d orbitals hold 8.09 electrons, and dxy + dx²−y² − (dxz + dyz)/2 − dz² is +0.11, with z along the axis of Vzz. These counts move charge from anions to cations, so they compare only between sites with like neighbours, and to about 0.03 electron. A positive imbalance makes Vzz more positive, but uneven p orbitals, which aren't counted, often outweigh it.", "The isomer shift is against Ir metal, from the density at the nucleus by a straight line that is fitted to the measured shifts of 7 sites. So few sites make the known error itself unsure, and five of them are complex ions, which we calculated in salts of our own choice."]}, "run_times": {"this_property": ["r²SCAN single point with electric field gradients (16 atoms, 1,024 k-points, spin-polarised): 4.3 min on 16 vCPUs (Intel Xeon).", "r²SCAN single point with electric field gradients on a coarser k-mesh as a check, 3 runs (16 atoms, 500 k-points, spin-polarised): 2.7 to 3.7 min each on 16 vCPUs (Intel Xeon), summing to 9.2 min.", "r²SCAN search for the lowest filling of the orbitals with electric field gradients on a coarser k-mesh as a check (16 atoms, 500 k-points, spin-polarised): 5.1 min on 16 vCPUs (Intel Xeon).", "r²SCAN single point (16 atoms, 1,200 k-points, spin-polarised): 9.7 min on 16 vCPUs (Intel Xeon).", "Together these used 7.5 vCPU-hours."]}}